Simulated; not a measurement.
{"formula": "CaNi3As2", "space_group": "C2/m", "property": "Bader charges", "method": {"name": "r²SCAN, with Bader's analysis of the density", "program": "our DFT code", "known_error": "In our tests on over 100 crystals, our DFT code's and VASP's mean charges of an element differed by 0.01 e in the median, and by about 0.3 e at most, in perchlorates, where our DFT code's match a calculation with all the electrons."}, "notes": ["Sites are numbered by element in the order of the structure's list, and are given only where an element's atoms differ by 0.05 e or more.", "A Bader charge is not an oxidation state: in a salt it's usually smaller, and in an alloy it also counts how the atoms share the space.", "Our own script averages the atoms' charges, and gives any maximum of the density on a bond between two like atoms of a non-metal or metalloid to those atoms.", "Electrons between the atoms, as in an electride, count as an atom's unless the density has a maximum there."], "caution": "The crystal's structure or ground state is in some doubt; see the notes after the results.", "values": {"mean_charges_e": {"Ca": 1.38, "Ni": -0.02, "As": -0.66}, "charges_of_unlike_sites_e": {"Ni1": 0.0, "Ni2": 0.01, "Ni3": -0.02, "Ni4": -0.04, "Ni5": -0.04, "As1": -0.64, "As2": -0.51, "As3": -0.82}, "mean_basin_volumes_Å3": {"Ca": 12.4, "Ni": 12.9, "As": 19.0}}, "structure": {"cell": {"a": 15.5, "b": 3.8, "c": 9.445, "beta": 106.08}, "sites": [["Ca", "2a", 0, 0, 0], ["Ca", "4i", 0.1562, 0, 0.7026], ["Ni", "2d", 0, 0.5, 0.5], ["Ni", "4i", 0.0477, 0, 0.3389], ["Ni", "4i", 0.2164, 0, 0.3903], ["Ni", "4i", 0.3224, 0, 0.0289], ["Ni", "4i", 0.3744, 0, 0.7931], ["As", "4i", 0.1996, 0, 0.1327], ["As", "4i", 0.3588, 0, 0.5426], ["As", "4i", 0.4661, 0, 0.2211]], "relaxed_in": "r²SCAN", "starting_structure": "a calculated one from the Alexandria database"}, "ground_state": {"method": "r²SCAN", "program": "our DFT code", "energy_above_hull_meV_per_atom": 0, "magnetic_order": "antiferromagnetic"}, "notes_on_the_results": {"notes": ["The remaining notes are on the crystal's structure and ground state.", "DFT often gives a metal weak moments that the real one lacks, so this one's may not be real."]}, "run_times": {"this_property": ["Our DFT code, r²SCAN single point with Bader charges (36 atoms, 196 k-points, spin-polarised): 5.0 min on 16 vCPUs (Intel Xeon)."]}}